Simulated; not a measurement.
{"formula": "Ba2Pd6GeB", "space_group": "R-3m", "property": "relaxed structure and formation energy", "method": {"name": "r²SCAN", "program": "dft", "known_error": "On alloys and other crystals with few anions or none in our tests, it missed measured formation enthalpies by 0.05 eV per atom and volumes by 1.5% on average. Its competing phases and elements may have used any of our builds. Put on one zero, their energies agreed within 0.13 meV per atom in nine of ten, but about one magnetic run in fifty ended in another state."}, "notes": ["A learned potential took the relaxation's first steps, and DFT finished it. No distortion of lower symmetry was looked for, except any that an order of spins or orbitals brings, so the crystal may be unstable against one.", "The hull is built from a list of measured and predicted phases of these elements, in the same method. Most of those were relaxed by a learned potential and then loosely by DFT, which in a few left the potential's cell as it was.", "In our tests the cohesive energies of 22 transition metals missed by 0.4 eV per atom on average, and a compound carries its elements' errors in proportion.", "The states at the Fermi level are averaged over about 0.1 eV.", "Our list of phases has no other structure of this formula, so none was compared."], "values": {"formation_energy_eV_per_atom": -0.576, "energy_above_hull_meV_per_atom": 39, "cohesive_energy_eV_per_atom": 4.45, "band_gap_eV": 0.0, "states_at_fermi_level_per_eV_per_atom": 0.53, "unenhanced_sommerfeld_coefficient_mJ_per_K2_per_mol_of_atoms": 1.24, "density_g_per_cm3": 8.51, "volume_Å3_per_atom": 19.44, "magnetic_order": "none", "dimensions_of_bonding": 3, "is_polar": false, "nearest_neighbours_Å": {"Pd–B": 2.14, "Pd–Ge": 2.59, "Ba–Pd": 3.19}, "neighbours": {"Ba": "12 Pd (6 at 3.19, 3 at 3.54 and 3 at 3.55 Å), 3 Ge at 3.62 Å and 3 Ba at 4.01 Å", "Pd": "1 B at 2.14 Å, 1 Ge at 2.59 Å, 4 Pd (2 at 2.81 and 2 at 2.83 Å) and 4 Ba (2 at 3.19, 1 at 3.54 and 1 at 3.55 Å) [2 more Pd at 3.22 Å]", "Ge": "6 Pd at 2.59 Å and 6 Ba at 3.62 Å [icosahedron]", "B": "6 Pd at 2.14 Å [BPd₆ octahedron, angles 83 to 97°]"}, "lowest_mixture_of_other_formulas": [{"formula": "BaPd3Ge", "space_group": "I4_1md", "share_of_atoms": 0.5, "formation_energy_eV_per_atom": -0.681, "structure_is_by_analogy": true}, {"formula": "BaPd4B", "space_group": "Pnma", "share_of_atoms": 0.343, "formation_energy_eV_per_atom": -0.524, "structure_is_from": "the Materials Project"}, {"formula": "BaPd2", "space_group": "Fd-3m", "share_of_atoms": 0.107, "formation_energy_eV_per_atom": -0.648, "structure_is_from": "the Materials Project"}, {"formula": "BaB6", "space_group": "Pm-3m", "share_of_atoms": 0.05, "formation_energy_eV_per_atom": -0.503, "structure_is_from": "the Materials Project"}], "energy_above_that_mixture_meV_per_atom": 39}, "structure": {"cell": {"a": 6.034, "c": 18.497}, "sites": [["Ba", "6c", 0, 0, 0.2798], ["Pd", "18h", 0.1555, 0.8445, 0.1091], ["Ge", "3a", 0, 0, 0], ["B", "3b", 0, 0, 0.5]], "relaxed_in": "r²SCAN", "before_relaxation": {"source": "a calculated one from the Alexandria database", "space_group": "R-3m", "cell": {"a": 6.091, "c": 18.676}, "sites": [["Ba", "6c", 0, 0, 0.2804], ["Pd", "18h", 0.156, 0.844, 0.109], ["Ge", "3a", 0, 0, 0], ["B", "3b", 0, 0, 0.5]]}}, "notes_on_the_results": {"notes": ["The formation energy is relative to bcc Ba, fcc Pd (ferromagnetic in r²SCAN, unlike the real metal; the moments lower that metal by about 10 meV per Pd atom), diamond Ge and α-rhombohedral B.", "No lower state came from starting with parallel spins."]}, "run_times": {"relaxation_and_ground_state": ["The learned potential PET-MAD, first guess at the structure, which DFT may not use (10 atoms): 17 s on 4 vCPUs (AMD EPYC).", "r²SCAN single point, 5 runs (10 atoms): from 11 s (4×4×4 k-mesh, spin-polarised) to 20 s (448 k-points) on 4 vCPUs (AMD EPYC), summing to 79 s.", "r²SCAN relaxation (10 atoms, 6×6×6 k-mesh, 6 steps): 11 s on 16 vCPUs (AMD EPYC).", "r²SCAN single point with band energies (10 atoms, 245 k-points, bands at 162 k-points): 15 s on 16 vCPUs (AMD EPYC).", "Together these used 13 vCPU-minutes."]}}